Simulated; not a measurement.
{"formula": "Bi2Te3", "space_group": "R-3m", "property": "an insulator's gap by self-consistent GW, with excitons in the screening", "method": {"name": "QSGW with the vertex, starting from the crystal as relaxed in r²SCAN+rVV10", "program": "VASP 6.6.1; our DFT code", "as_run": ["QSGW with the vertex, by VASP on top of our DFT code's G₀W₀, on the structure that r²SCAN+rVV10 relaxed in our DFT code, without spin–orbit coupling or phonons. Starting from HSE06, the levels and orbitals are iterated in both G and the screening, first plainly and then with the attraction between electrons and holes in the screening."], "by_quantity": ["band gap, least direct gap: QSGW with the vertex"], "in_general": "Quasiparticle self-consistent GW, with a vertex that adds the attraction between electrons and holes to its screening, and so removes most of plain QSGW's excess. A like method missed measured gaps by 0.3 eV on average over 101 crystals (Großmann and colleagues, 2025). Spin–orbit coupling and phonons, which both narrow gaps, are left out. Our DFT code calculates the first step and VASP the further cycles. Our own scripts extrapolate the first step in plane waves and k-points, add the cycles' change, corrected for their coarse mesh, and interpolate onto denser bands."}, "notes": ["QSGW with the vertex, by VASP on top of our DFT code's G₀W₀, on the structure that r²SCAN+rVV10 relaxed in our DFT code, without spin–orbit coupling or phonons. Starting from HSE06, the levels and orbitals are iterated in both G and the screening, first plainly and then with the attraction between electrons and holes in the screening.", "The attraction between electrons and holes makes the electrons screen more strongly, and that is what narrows the gap.", "Spin–orbit coupling on Bi and Te can narrow the gap by tenths of an eV or more where their p or d states form a band edge, above all a degenerate one."], "structure": {"cell": {"a": 4.393, "c": 31.47}, "sites": [["Bi", "6c", 0, 0, 0.3982], ["Te", "3a", 0, 0, 0], ["Te", "6c", 0, 0, 0.2141]], "relaxed_in": "r²SCAN+rVV10", "starting_structure": "a measured one from the Crystallography Open Database"}, "values": {"band_gap_by_QSGW_with_the_vertex_in_eV": 0.9, "least_direct_gap_by_QSGW_with_the_vertex_in_eV": 0.9}, "notes_on_the_results": {"notes": ["Band gap by QSGW with the vertex: 0.90 eV, direct, at Γ.", "Between the two edge states HSE06 gives a gap of 0.86 eV, one step of GW from it gives 0.93, QSGW gives 0.95 and QSGW with the vertex gives 0.90."], "on_the_method": {"caveats": ["The vertex's step is from 16 k-points, with 14 filled bands and 44 empty ones. The numerical error is about ±0.19 eV, its largest part from the wide broadening with which the cycles were run."], "uncertainty_of_the_calculation": {"band gap": "0.19 eV"}}}, "run_times": {"this_calculation": ["Our DFT code, G₀W₀@HSE06 quasiparticle energies with their ground state (5 atoms, 32 k-points, 437 bands, 100 eV screening cutoff): 6.7 min on 4 vCPUs (Intel Xeon).", "Our DFT code, G₀W₀@HSE06 quasiparticle energies with their ground state (5 atoms, 100 k-points, 437 bands, 100 eV screening cutoff): 8.8 min on 16 vCPUs (Intel Xeon).", "Our DFT code, G₀W₀@r²SCAN quasiparticle energies with their ground state, 4 runs (5 atoms, 4 k-points): from 11 s (437 bands, 100 eV screening cutoff) to 5.5 min (1,716 bands, 260 eV screening cutoff) on 4 vCPUs (Intel Xeon), summing to 6.8 min.", "Our DFT code, r²SCAN+rVV10 single point with band energies (5 atoms, 144 k-points, bands at 16 k-points): 7 s on 4 vCPUs (Intel Xeon)."]}}